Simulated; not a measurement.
{"formula": "HfZr2Pt4Sb4", "space_group": "I-42m", "property": "elastic stiffness", "method": {"name": "r²SCAN, from the stresses under strains of about 1% with the atoms relaxed, at 0 K", "program": "our DFT code", "known_error": "In our tests of r²SCAN on semiconductors and insulators without moments, the bulk modulus was typically 6% from the measured one (167 crystals), and the shear modulus 4%, mostly too high (57)."}, "notes": ["The constants are the independent ones, in Voigt's notation, with x along a and y in the plane of a and b.", "The first three moduli are a polycrystal's, as Hill's means of Reuss's and Voigt's bounds, and they give the sound speeds and the Debye temperature. The hydrostatic bulk modulus is a single crystal's, in the limit of zero pressure. The minimum conductivity is Cahill's estimate of what vibrations alone would carry in the same solid fully disordered, at high temperature, and isn't the crystal's.", "An elastically stable crystal can still have unstable vibrations.", "The values leave out spin–orbit coupling.", "The remaining notes are on the crystal's structure and ground state.", "With spin–orbit coupling a gap in r²SCAN is usually too narrow, so it needn't be nearer the real one than the gap without."], "caution": "The crystal's structure or ground state is in some doubt; see the notes after the results.", "structure": {"cell": {"a": 6.37, "c": 12.532}, "sites": [["Hf", "2a", 0, 0, 0], ["Zr", "4d", 0, 0.5, 0.25], ["Pt", "8i", 0.2342, 0.2342, 0.1298], ["Sb", "4c", 0, 0.5, 0], ["Sb", "4e", 0, 0, 0.2661]], "relaxed_in": "r²SCAN", "starting_structure": "a calculated one from the Open Quantum Materials Database"}, "values": {"bulk_modulus_GPa": 125, "shear_modulus_GPa": 53.2, "young_modulus_GPa": 140, "poisson_ratio": 0.31, "elastically_stable": true, "elastic_constants_GPa": {"C11": 183, "C12": 96.8, "C13": 95.5, "C33": 182, "C44": 58.2, "C66": 66.4}, "density_g_per_cm3": 10.6, "hydrostatic_bulk_modulus_GPa": 125, "bulk_modulus_bounds_GPa": [125, 125], "shear_modulus_bounds_GPa": [52.4, 54.0], "universal_anisotropy_index": 0.15, "bulk_over_shear_modulus": 2.35, "young_moduli_along_x_y_z_GPa": [117, 117, 117], "linear_compressibilities_along_x_y_z_per_TPa": [2.64, 2.64, 2.73], "longitudinal_sound_speed_km_per_s": 4.29, "transverse_sound_speed_km_per_s": 2.24, "mean_sound_speed_km_per_s": 2.5, "debye_temperature_K": 261, "minimum_lattice_thermal_conductivity_W_per_m_K": 0.6}, "ground_state": {"method": "r²SCAN", "program": "our DFT code", "energy_above_hull_meV_per_atom": 0, "magnetic_order": "none"}, "repeats": [{"of": "small strains", "report": ["VASP relaxed and strained the crystal again, in r²SCAN.", "Elastic constants in GPa (atoms relaxed under strains of about 1%, x along a and y in the plane of a and b): C₁₁ = 184, C₁₂ = 98.0, C₁₃ = 97.0, C₃₃ = 183, C₄₄ = 58.2, C₆₆ = 66.6.", "A polycrystal, by Hill's mean: bulk modulus 126 GPa, shear modulus 53.1 GPa, Young's modulus 140 GPa, Poisson's ratio 0.32."], "run_times": {"this_calculation": ["The learned potential PET-OMat, finite-difference Hessian to precondition DFT's relaxation, 5 runs (11 atoms): 9 to 10 s each on 4 vCPUs (Intel Xeon), summing to 47 s."]}}], "notes_on_the_results": {"notes": ["The remaining notes are on the crystal's structure and ground state.", "Without spin–orbit coupling, a narrow gap in r²SCAN of a compound of Sb, Te, Hg or Tl can be too wide as well as too narrow."]}, "run_times": {"this_property": ["Our DFT code, r²SCAN relaxation in a fixed cell for the elastic constants, 2 runs (11 atoms, 75 k-points, 4 steps): 25 to 29 s each on 16 vCPUs (AMD EPYC).", "Our DFT code, r²SCAN relaxation in a fixed cell for the elastic constants, 3 runs (11 atoms, 75 k-points): from 37 s (3 steps) to 62 s (4 steps) on 4 vCPUs (AMD EPYC), summing to 2.6 min.", "Together these used 25 vCPU-minutes."]}}